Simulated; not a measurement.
{"material": "amorphous Al₅₃Hf₄₇ oxynitride with 42% N", "nominal_atomic_percent": {"Al": 21.78, "Hf": 19.31, "N": 24.74, "O": 34.17}, "how_its_cells_were_made": "The learned potential PET-MAD-S 1.6 cooled 6 melts of about 101 atoms (starting temperature 4100 to 4400 K) at 90 to 97 K/ps, with its pressure corrected to DFT's, to 45% of their starting temperature, and then to 300 K in a few ps. VASP, in r²SCAN+rVV10 without spin, then relaxed each glass's atoms and volume at 0 K. Springs kept the hot anions from pairing. So fast a quench leaves more disorder than a real glass has, and the composition may really crystallise or unmix.", "cell": "Number 1 of 6. One cell's values scatter about the glass's.", "atoms_in_the_cell": {"Al": 21, "Hf": 20, "N": 25, "O": 34}, "structure": {"method": "A learned potential's quench, last relaxed in r²SCAN+rVV10 by our DFT code.", "cubic_cell_side_angstrom": 10.65, "positions_angstrom": {"Al": [[5.62, 6.41, 6.54], [9.05, 9.69, 3.64], [7.66, 4.5, 4.7], [4.83, 2.08, 0.47], [4.45, 3.94, 8.67], [7.71, 8.12, 8.58], [9.47, 9.45, 6.43], [10.03, 0.58, 0.85], [5.8, 10.09, 10.05], [8.9, 3.7, 7.6], [1.95, 5.17, 2.6], [9.73, 6.43, 7.48], [8.23, 7.31, 4.96], [2.57, 9.19, 3.46], [6.84, 1.81, 8.62], [1.1, 4.68, 8.54], [5.37, 2.55, 3.52], [3.54, 4.92, 0.56], [9.03, 3.09, 10.41], [0.36, 8.7, 1.34], [10.04, 0.97, 8.55]], "Hf": [[3.29, 6.81, 8.48], [5.6, 10.42, 3.21], [6.0, 9.52, 6.71], [2.95, 9.23, 6.39], [1.65, 2.62, 10.56], [10.62, 4.22, 5.09], [4.25, 1.38, 6.23], [8.27, 2.4, 2.9], [2.68, 10.41, 9.36], [0.35, 7.15, 3.99], [0.26, 8.4, 9.21], [10.13, 5.68, 0.27], [2.48, 2.05, 2.96], [5.5, 5.69, 3.39], [0.6, 0.76, 5.13], [7.79, 8.09, 1.56], [7.9, 1.11, 5.73], [3.05, 4.41, 5.66], [4.59, 7.84, 1.05], [6.88, 5.3, 9.42]], "N": [[3.86, 2.74, 4.56], [3.57, 6.6, 10.45], [4.69, 10.13, 5.13], [0.08, 3.85, 10.04], [1.56, 5.33, 4.43], [8.66, 2.27, 8.76], [0.42, 5.95, 2.0], [8.36, 5.36, 8.12], [2.48, 3.68, 1.6], [6.53, 3.94, 3.25], [5.06, 5.67, 8.18], [6.85, 6.11, 5.01], [9.0, 7.75, 3.32], [6.23, 6.91, 1.98], [1.05, 2.62, 4.48], [6.3, 1.07, 6.98], [6.71, 1.39, 4.04], [8.8, 1.9, 1.09], [0.41, 6.36, 9.0], [7.83, 9.53, 5.55], [4.62, 1.45, 2.2], [9.86, 0.58, 6.76], [9.39, 8.29, 7.83], [2.0, 8.72, 8.14], [9.79, 6.37, 5.62]], "O": [[2.28, 0.54, 6.24], [3.41, 1.52, 10.23], [3.68, 5.86, 2.33], [6.03, 1.18, 10.11], [4.42, 7.92, 6.94], [1.13, 1.23, 9.02], [9.78, 10.45, 9.87], [6.22, 9.28, 0.87], [2.29, 5.42, 7.3], [4.2, 9.35, 10.19], [9.77, 7.8, 0.38], [2.71, 4.18, 9.45], [1.96, 0.17, 3.6], [1.39, 9.36, 0.06], [8.27, 3.31, 5.95], [9.91, 9.91, 1.99], [7.44, 9.72, 2.84], [0.96, 1.38, 1.32], [9.13, 4.08, 3.71], [8.27, 4.65, 0.27], [6.8, 9.63, 8.71], [4.91, 3.86, 0.06], [2.2, 8.21, 4.9], [4.39, 5.72, 5.26], [0.01, 3.99, 7.18], [6.2, 3.42, 8.63], [4.07, 9.04, 2.6], [7.33, 7.23, 10.04], [9.32, 0.95, 3.99], [10.46, 9.34, 4.89], [1.42, 8.27, 2.57], [3.79, 3.09, 7.24], [4.11, 10.52, 7.82], [6.85, 7.62, 7.12]]}}, "density": {"method": "The volume that VASP's r²SCAN+rVV10 gave after the learned potential's quench.", "known_error": "It was 4% from the measured density (root mean square) in 45 oxide glasses and dense films.", "g_per_cm3": 6.91}, "thermal_conductivity": {"method": "Calculated by the harmonic theory of Allen and Feldman, in r²SCAN+rVV10 without spin, by our plane-wave PAW DFT code. That relaxed the cell's atoms again at its volume, to 0.003 eV/Å, and found its force constants by perturbation theory, at 500 eV and Γ. They were interpolated to 4×4×4 wavevectors, with the long-ranged forces of the Born charges. A mode's diffusivity sums its couplings to the others by the heat flux, and we gave that sum's delta function a Gaussian's standard deviation of 1.3 meV, which is four spacings of the lower half of the modes. The modes have Bose–Einstein statistics, and the structure is frozen at every temperature. Anharmonicity, the long free paths of sound waves, any electrons' heat and a film's interfaces are left out.", "known_error": "It usually reads low, and it failed its check on films. For about 55 bulk oxide glasses at room temperature, it gave a median 0.8 of the measured value, and 0.65 to 1.1 for eight in ten. About a quarter of those were measured as diffusivities, which we multiplied by our own heat capacities. For 19 oxide and nitride films the median was 0.8 too, but that range was 0.5 to 1.6, and it predicted the changes between one laboratory's films no better than assuming none. In–Zn and In–Ga–Zn oxides read 0.45 to 0.75, and no oxide of Hf or Zr could be checked. Other temperatures are nearly unchecked, and the cold values can be much lower still, as Si₃N₄'s was at 100 K.", "cautions": ["Some of these results are doubtful; see the notes after them."], "at_300_k_w_per_m_k": 0.819, "along_x_y_and_z_at_300_k_w_per_m_k": [0.814, 0.852, 0.79], "by_temperature_w_per_m_k": {"100 K": 0.353, "150 K": 0.512, "200 K": 0.643, "250 K": 0.743, "300 K": 0.819, "400 K": 0.918, "500 K": 0.975, "600 K": 1.01}, "notes_on_the_results": {"cautions": ["In this cell, some interpolated modes away from Γ are imaginary, and are left out."]}}, "dielectric_response": {"method": "Perturbation theory in r²SCAN+rVV10 by our DFT code, on a shifted 2×2×2 mesh, with the ions' part from the harmonic modes at Γ. One soft mode can dominate that part in a cell.", "known_error": "These weren't themselves checked against measurements. In 356 oxide cells both constants were a median 2% above those of a method in VASP, whose static constant erred by about 25% against measured oxides. That one was 1.6 to 1.8 times too high for five of nine films with much La or Zr, and only 0.4 to 0.6 of the four highest measured constants, those of Nb₂O₅, SrTa₂O₆, LaLuO₃ and a bismuth borate.", "electronic_dielectric_constant": 4.64, "static_dielectric_constant": 23.9, "mean_born_charges_e": {"Al": 2.84, "Hf": 4.67, "N": -2.89, "O": -2.38}}, "run_times": ["r²SCAN+rVV10 relaxation, perturbation theory with a field and Allen–Feldman sums in our DFT code (100 atoms): 677 s on 16 vCPUs (AMD EPYC)."]}